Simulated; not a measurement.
{"formula": "Na3OCl", "space_group": "Pm-3m", "property": "doping limits", "method": {"name": "r²SCAN supercells of the charged native defects, at one k-point, corrected for their size, and set against HSE06's band edges", "program": "VASP 6.6.1, with our DFT code for the band edges and the permittivity, and pydefect 0.10.1 for the correction", "known_error": "Where two crystals' limits differed by 0.75 eV or more, the one with the lower value had reached the higher measured carrier density in 26 of 26 p-type pairs, mostly against three oxides, and 36 of 47 n-type ones, and in wide gaps the limits can be too hopeful by 0.7 eV or more."}, "notes": ["The limits are from vacancies of Na, O and Cl; interstitial Na, O and Cl; the antisites O on Na, Cl on O, Cl on Na, Na on O, Na on Cl and O on Cl. Net charges are in brackets, with any spin. With its electrons paired, each is taken at its usual charges, or, if it has none, at growing charges of both signs, up to one that is too great for it, and beyond 4 only as far as its ions' full charges lead. Unpaired electrons are tried where one of those states has a level for them. A listed state needn't be the defect's stable one anywhere in the gap, and at a high charge may include carriers that the host traps beside it. The supercell has 50 atoms, and its images lie 10.0 Å apart. There, at one mean-value k-point, away from Γ, VASP relaxed 51 defect structures with PBEsol, and then, with r²SCAN, each defect's best at each charge that it held. A relaxation stops, often at its first step in the second functional, once it is predicted to gain under 4 meV more in the first or 8 meV in the second, and that gain is counted. One that runs out of steps may have up to 50 meV left. The size correction (after Kumagai and Oba) uses a static permittivity of 14.5.", "A limit is the Fermi level at which the first of these native defects costs nothing, and says nothing of whether a dopant dissolves or is shallow. The growth may be as rich in Cl as the element is at 0 K, and isn't limited by the hot gas.", "The remaining notes are on the crystal's structure and ground state.", "The gap in r²SCAN is typically 20 to 30% too narrow, by our tests."], "caution": "Some of these results are doubtful; see the notes after them.", "values": {"host_band_gap_eV": 3.58, "p_type_limit_above_valence_band_eV": 0.83, "n_type_limit_below_conduction_band_eV": -0.37, "growth_for_these_limits": "the best for each doping", "are_only_lower_bounds": true}, "structure": {"cell": {"a": 4.466}, "sites": [["Na", "3c", 0, 0.5, 0.5], ["O", "1b", 0.5, 0.5, 0.5], ["Cl", "1a", 0, 0, 0]], "relaxed_in": "r²SCAN", "starting_structure": "a measured one from the Crystallography Open Database"}, "ground_state": {"method": "r²SCAN", "program": "our DFT code", "energy_above_hull_meV_per_atom": 7, "magnetic_order": "none"}, "notes_on_the_results": {"notes": ["Aligned by the mean electrostatic potential, HSE06's valence-band top lies 0.78 eV below r²SCAN's, and its conduction-band bottom 0.09 eV above r²SCAN's, whose gap is 2.71 eV with the supercell's settings. The chemical potentials are bounded by the crystal's competing phases, calculated in our DFT code with r²SCAN at 0 K, and by O₂ at 1000 K and 1 bar, with free energies from CODATA and the NIST-JANAF tables. Any lower form of its own formula is ignored. These energies put the crystal 7 meV per atom above its competing phases of other formulas, which is within the functional's error, so it is taken as level with them, which narrows the chemical potentials' range or fixes them.", "p-type limit: 0.83 eV, counted from the valence-band top into the gap. With the Fermi level there, the Cl vacancy (+) costs nothing. This is with chemical potentials, counted from the elements at 0 K, of −1.48 eV for Na, −1.10 eV for O and −2.71 eV for Cl, in equilibrium with O₂ gas at 1000 K and 1 bar, solid NaCl from the Materials Project and solid Na₂O from the Materials Project.", "In that growth, with the Fermi level at the valence-band top, the formation energies, in the order in which the donors would pin it, are −0.83 eV for the Cl vacancy (+), −1.21 eV for Na on Cl (2+), −0.43 eV for interstitial Na (+), −0.31 eV for the O vacancy (2+), 0.23 eV for Cl on O (+), 1.25 eV for Na on Cl (+, spin 1/2), 1.53 eV for the O vacancy (+, spin 1/2) and 2.32 eV for interstitial Cl (+). For Na on O (+) and Na on O (3+) there is only a rough estimate from PBEsol, by which each would pin the Fermi level later. Around the Cl vacancy (+), its 12 nearest Na (at first 3.16 Å away) move about 0.15 Å outwards.", "n-type limit: −0.37 eV, counted from the conduction-band bottom into the gap, and so inside the band. Only with the Fermi level there would the Na vacancy (−) cost nothing. In a gap this wide, the error in that edge leaves it open whether n-type doping is hindered. This is with chemical potentials, counted from the elements at 0 K, of 0.00 eV for Na, −4.07 eV for O and −4.20 eV for Cl, in equilibrium with elemental Na, solid NaCl from the Materials Project and solid Na₂O from the Materials Project.", "In that growth, with the Fermi level at the conduction-band bottom, the formation energies, in the order in which the acceptors would pin it, are 0.37 eV for the Na vacancy (−), 0.39 eV for the Cl vacancy (−), 0.65 eV for O on Cl (−), 2.04 eV for interstitial O (2−), 2.17 eV for Cl on Na (2−), 1.92 eV for interstitial Cl (−), 2.91 eV for interstitial O (−, spin 1/2), 3.53 eV for Cl on Na (−, spin 1/2), 3.62 eV for Na on O (−) and 4.09 eV for O on Na (−). For O on Na (3−) and Na on O (3−) there is only a rough estimate from PBEsol, by which each would pin the Fermi level later. Around the Na vacancy (−), its 2 nearest O (at first 2.23 Å away) move about 0.1 Å outwards.", "HSE06 often falls short in a gap this wide. DD-RSH-CAM, a hybrid whose exact exchange follows the crystal's screening in r²SCAN, puts the band edges 6.0 eV apart, by our DFT code and without spin–orbit coupling. In oxides that is often 0.5 eV or more too wide. With its edges in place of HSE06's, the same defects would give a p-type limit of 2.57 eV and an n-type limit of 0.28 eV. That can't be trusted across so large a difference, but the limits from HSE06 are probably too hopeful.", "The O vacancy (3+), O on Na (+), Cl on Na (2+), Cl on Na (+), Na on Cl (4+) and Na on Cl (3+) are left out, since each doesn't hold that charge here, and takes electrons from the valence band or from distant atoms. Cl on Na (4−), Cl on Na (3−), Na on O (2−), Na on Cl (2−) and Na on Cl (−) are left out, since each doesn't hold that charge here, and gives electrons to the conduction band or to distant atoms. Whether a defect holds a charge was tested only in PBEsol or r²SCAN, so a state that is left out might be held with the Fermi level between r²SCAN's band edge and HSE06's. The n-type limit lies beyond r²SCAN's own band edge, so such a state could pin the Fermi level sooner. A hole or an electron in a wide orbital that is made of a band's own states is taken to move with that band's edge from r²SCAN to HSE06. The formation energies above include that change, which is 0.18 eV for Na on O (−).", "A self-trapped hole in the perfect crystal, which isn't counted here, costs nothing with the Fermi level 0.96 eV above the valence-band top, so by this method it pins the Fermi level there first.", "Another form of this crystal is 3 meV per atom lower, so this one may be unstable to a distortion that this supercell can't hold."]}, "run_times": {"this_property": ["Our DFT code, r²SCAN single point, 2 runs (5 atoms): 3 s (500 k-points) and 4 s (5×5×5 k-mesh) on 4 vCPUs (Intel Xeon).", "Our DFT code, HSE06 single point with band energies (5 atoms, 5×5×5 k-mesh, bands at 2 k-points): 6 s on 16 vCPUs (AMD EPYC).", "Our DFT code, r²SCAN single point with band energies (5 atoms, 256 k-points, bands at 4 k-points): 5 s on 4 vCPUs (Intel Xeon).", "Our DFT code, r²SCAN DFPT Γ-point phonons, permittivity and Born charges with their ground state (5 atoms, 256 k-points, further k-points of its own for the field's response): 31 s on 4 vCPUs (AMD EPYC).", "pydefect, finite-size charge corrections, 70 runs: 1 to 5 s each on 4 vCPUs, summing to 3.0 min.", "Our DFT code, r²SCAN DFPT permittivity and Born charges with their ground state (5 atoms, 256 k-points, further k-points of its own for the field's response): 10 s on 4 vCPUs (AMD EPYC).", "Our DFT code, RPA@r²SCAN dielectric matrix at one q-point with its ground state (5 atoms, 4 k-points, 800 empty bands, 150 eV screening cutoff): 7 s on 4 vCPUs (Intel Xeon).", "Our DFT code, DD-RSH-CAM single point (5 atoms, 5×5×5 k-mesh): 4 s on 16 vCPUs (AMD EPYC).", "Our DFT code, DD-RSH-CAM's screened stand-in single point with band energies (5 atoms, 5×5×5 k-mesh, bands at 2 k-points): 8 s on 16 vCPUs (AMD EPYC).", "Its runs, timed or not, include those on the perfect crystal, and any on an element, but not those behind its hull of competing phases."]}}